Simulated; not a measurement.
{"formula": "ZnCrTiS4", "space_group": "Imma", "property": "altermagnetism and spin splitting", "method": {"name": "r²SCAN", "program": "dft", "known_error": "Its classing of a given order agreed with a second analysis for all 137 antiferromagnets in our tests, so it is as sure as the calculated order and structure."}, "notes": ["These values belong to the calculated collinear order, which may well not be the real one, and another order would have others.", "The remaining notes are on the crystal's structure and ground state.", "r²SCAN can choose the wrong magnetic order, or give one to a crystal that really has none."], "caution": "The crystal's structure or ground state is in some doubt; see the notes after the results.", "values": {"is_altermagnet": false, "largest_spin_moment_within_a_sphere_μB": 2.77}, "structure": {"cell": {"a": 7.081, "b": 7.216, "c": 10.08}, "sites": [["Zn", "4e", 0, 0.25, 0.6279], ["Cr", "4a", 0, 0, 0], ["Ti", "4c", 0.25, 0.25, 0.25], ["S", "8h", 0, 0.012, 0.2405], ["S", "8i", 0.2301, 0.25, 0.0049]], "relaxed_in": "r²SCAN", "starting_structure": "a calculated one from the Alexandria database"}, "ground_state": {"method": "r²SCAN", "program": "dft", "energy_above_hull_meV_per_atom": 35, "magnetic_order": "antiferromagnetic", "kind_of_order_is_decided_in_this_method": false}, "notes_on_the_results": {"notes": ["In the calculated order, spins are opposed in half of the Ti–Ti pairs at 3.54 Å and in 1/4 of the Cr–Ti pairs at 3.57 Å. The real crystal's pattern can be another.", "It isn't an altermagnet, since a translation takes one spin's atoms to the other's, which makes the two spins' bands the same at every k-point. None of the orders that were searched is one.", "The remaining notes are on the crystal's structure and ground state.", "The magnetic order is undecided, since the lowest states are too close to rank with confidence.", "In its magnetic order, a distortion strains the crystal by up to 0.3% and shifts atoms by up to 0.04 Å, which is averaged out in the structure that is given.", "Calculated moments can open a gap as narrow as this crystal's in one that is really a metal, as r²SCAN's do in TaSe₂, though a real gap may also be wider."]}}